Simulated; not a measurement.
{"series": "A molecule parts over two of the surface's atoms (the etchant: HX; the proton's relay: none; the surface: bare InP(110); the earlier steps: 2 × HX on one P; the atoms to which its halves are drawn: In and PH₂)", "what_changes": "the halogen X", "about": "These values are gathered from the members' own records, and the series may have further members that aren't given here. A pair of members is compared in the methods that have both. The methods disagree on it if two put it in opposite orders, each by more than any stated margin, and it's otherwise too close to tell if one is within that margin. Signs are counted likewise. A percentage is null where the mean size is within the margin. Agreement between methods doesn't show that they're right.", "quantities": [{"quantity": "the barrier from the lowest earlier minimum on the surface to the saddle, in eV"}, {"quantity": "the largest rise on the whole way from the reactants to the products, any desorption included, in eV", "methods_and_checks": ["Plane-wave PAW DFT on slabs in the DFT code, with no zero-point terms. A learned potential proposed the structures, r²SCAN+rVV10 converged them, and any other method is a single point on those. This sort of step hasn't been checked against measurements. Where 17 saddles from the same search were set against experiments, mostly for small molecules on silicon and metals, r²SCAN+rVV10's energy from the gas was off by 0.38 eV on average (70% of their mean size), and too low in 16. RPBE has no dispersion term, so can put a state that dispersion binds, as it does a large adsorbed molecule, far too high. The methods' agreement is therefore also counted without it."], "agreement": {"margin": 0.03, "all methods but RPBE": {"on_each_pair's_order": {"agree": 1, "disagree": 0}}, "all methods": {"on_each_pair's_order": {"agree": 0, "disagree": 1}}, "HSE06-D3(BJ) against r²SCAN+rVV10": {"on_each_pair's_order": {"agree": 1, "disagree": 0}, "mean_difference": 0.085, "mean_absolute_difference_as_percent_of_the_mean_size": 9.0}, "rev-vdW-DF2 against r²SCAN+rVV10": {"on_each_pair's_order": {"agree": 1, "disagree": 0}, "mean_difference": -0.115, "mean_absolute_difference_as_percent_of_the_mean_size": 12.2}, "ωB97M-V against r²SCAN+rVV10": {"on_each_pair's_order": {"agree": 1, "disagree": 0}, "mean_difference": -0.005, "mean_absolute_difference_as_percent_of_the_mean_size": 1.6}, "RPBE against r²SCAN+rVV10": {"on_each_pair's_order": {"agree": 0, "disagree": 1}, "mean_difference": -0.415, "mean_absolute_difference_as_percent_of_the_mean_size": 44.1}}}, {"quantity": "the saddle's energy from the gas, in eV"}, {"quantity": "the adsorption energy, in eV", "methods_and_checks": ["Plane-wave PAW DFT on slabs in the DFT code, with no zero-point terms. A learned potential proposed the structures, r²SCAN+rVV10 converged them, and any other method is a single point on those. This sort of step hasn't been checked against measurements. Where 17 saddles from the same search were set against experiments, mostly for small molecules on silicon and metals, r²SCAN+rVV10's energy from the gas was off by 0.38 eV on average (70% of their mean size), and too low in 16. RPBE has no dispersion term, so can put a state that dispersion binds, as it does a large adsorbed molecule, far too high. The methods' agreement is therefore also counted without it."]}, {"quantity": "the reaction energy, in eV", "methods_and_checks": ["Plane-wave PAW DFT on slabs in the DFT code, with no zero-point terms. A learned potential proposed the structures, r²SCAN+rVV10 converged them, and any other method is a single point on those. This sort of step hasn't been checked against measurements. Where 17 saddles from the same search were set against experiments, mostly for small molecules on silicon and metals, r²SCAN+rVV10's energy from the gas was off by 0.38 eV on average (70% of their mean size), and too low in 16. RPBE has no dispersion term, so can put a state that dispersion binds, as it does a large adsorbed molecule, far too high. The methods' agreement is therefore also counted without it."]}]}